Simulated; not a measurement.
{"formula": "Ca4Au3Ge", "space_group": "Pmm2", "property": "Mössbauer parameters", "of": {"nucleus": "197Au"}, "method": {"name": "r²SCAN", "program": "dft", "known_error": "Those of linear gold(I) were 11 to 38% too small, and those of square-planar gold(III) up to 1.9 mm/s off, most of all where the measured one is near zero."}, "notes": ["Spin–orbit coupling is left out, which can move the gradients at and beside Au. In our tests it moved some heavy elements' by next to nothing, and Bi's in Bi₂Se₃ by over half.", "The line was fitted to shifts from −1.47 to +2.45 mm/s, so one outside that range may be further off."], "structure": {"cell": {"a": 3.957, "b": 4.562, "c": 11.105}, "sites": [["Ca", "1a", 0, 0, 0], ["Ca", "1b", 0, 0.5, 0.2764], ["Ca", "1c", 0.5, 0, 0.4923], ["Ca", "1d", 0.5, 0.5, 0.7804], ["Au", "1a", 0, 0, 0.7163], ["Au", "1b", 0, 0.5, 0.5591], ["Au", "1c", 0.5, 0, 0.2144], ["Ge", "1d", 0.5, 0.5, 0.0578]], "relaxed_in": "r²SCAN", "starting_structure": "a calculated one from the Alexandria database"}, "values": {"sites": {"Au1": {"isomer_shift_mm_per_s": null, "quadrupole_splitting_mm_per_s": 1.64, "Vzz_1e21_V_per_m2": 14.6, "asymmetry": 0.59, "Vzz_axis": "along a"}, "Au2": {"isomer_shift_mm_per_s": null, "quadrupole_splitting_mm_per_s": 1.54, "Vzz_1e21_V_per_m2": 14.1, "asymmetry": 0.44, "Vzz_axis": "along a"}, "Au3": {"isomer_shift_mm_per_s": null, "quadrupole_splitting_mm_per_s": 3.12, "Vzz_1e21_V_per_m2": 28.9, "asymmetry": 0.31, "Vzz_axis": "along a"}}}, "ground_state": {"method": "r²SCAN", "program": "dft", "energy_above_hull_meV_per_atom": 41, "magnetic_order": "none"}, "notes_on_the_results": {"notes": ["The parameters are for atoms at rest. Velocities are for the γ ray of 77.3 keV. The splitting has the sign of eQVzz, for the ground level's tabulated quadrupole moment Q of +547 mb (Stone, IAEA, INDC(NDS)-0833, 2021). A site's number counts its element's sites in the structure's order.", "At Au1 the isomer shift comes out as +6.59 mm/s.", "At Au2 the isomer shift comes out as +6.66 mm/s.", "At Au3 the isomer shift comes out as +5.69 mm/s.", "By Löwdin's projections in the DFT code, Au1's d orbitals hold 9.72 electrons, and dxy + dx²−y² − (dxz + dyz)/2 − dz² is −0.01, with z along the axis of Vzz; Au2's d orbitals hold 9.72 electrons, and dxy + dx²−y² − (dxz + dyz)/2 − dz² is −0.01, with z along the axis of Vzz; Au3's d orbitals hold 9.66 electrons, and dxy + dx²−y² − (dxz + dyz)/2 − dz² is −0.02, with z along the axis of Vzz. These counts move charge from anions to cations, so they compare only between sites with like neighbours, and to about 0.03 electron. A positive imbalance makes Vzz more positive, but uneven p orbitals, which aren't counted, often outweigh it.", "The isomer shift is against a source in Pt, from the density at the nucleus by a straight line that is fitted to the measured shifts of 12 sites. It misses those by nearly a fifth of their range, so the shift isn't given as a value."]}, "run_times": {"this_property": ["r²SCAN single point with electric field gradients (8 atoms, 1,950 k-points): 2.2 min on 4 vCPUs (Intel Xeon).", "r²SCAN single point with electric field gradients on a coarser k-mesh as a check (8 atoms, 880 k-points): 2.4 min on 4 vCPUs (Intel Xeon).", "r²SCAN single point (8 atoms, 432 k-points): 41 s on 4 vCPUs (AMD EPYC).", "Together these used 21 vCPU-minutes."]}}